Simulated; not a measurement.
{"formula": "Hg3ZnSe4", "space_group": "I-42m", "property": "band gap", "method": {"name": "HSE06, without phonons or spin–orbit coupling, but for the values that name the coupling", "program": "dft"}, "notes": ["The change that spin–orbit coupling makes to the gap is from HSE06 made self-consistent with it.", "In our tests on 16 gaps under 4 eV, HSE06 with the coupling was 0.2 eV narrower than measured on average, and it can be 1 eV narrower in an ionic crystal."], "caution": "Some of these results are doubtful; see the notes after them.", "values": {"band_gap_eV": 0.39, "gap_type": "direct", "valence_top_at": "Γ", "conduction_bottom_at": "Γ", "least_direct_gap_eV": 0.39, "band_gap_with_spin_orbit_eV": 0.27, "least_direct_gap_with_spin_orbit_eV": 0.27}, "structure": {"cell": {"a": 6.017, "c": 12.002}, "sites": [["Hg", "2a", 0, 0, 0], ["Hg", "4d", 0, 0.5, 0.25], ["Zn", "2b", 0, 0, 0.5], ["Se", "8i", 0.2345, 0.2345, 0.3819]], "relaxed_in": "r²SCAN+rVV10", "starting_structure": "a calculated one from the Alexandria database"}, "ground_state": {"method": "r²SCAN+rVV10", "program": "dft", "energy_above_hull_meV_per_atom": 24, "band_gap_eV": 0.0, "band_gap_with_spin_orbit_eV": 0.0, "magnetic_order": "none"}, "notes_on_the_results": {"notes": ["In so narrow a gap the coupling may have inverted the bands, which this calculation doesn't check.", "The remaining notes are on the crystal's structure and ground state.", "The ground state's bands, in r²SCAN+rVV10, touch or overlap only slightly, and that functional can close a real gap."], "on_the_method": {"known_error": "In our tests on 27 semiconductors to which it gave under 1 eV, HSE06 missed the measured gap by 0.2 eV on average."}}, "run_times": {"this_property": ["HSE06 single point (8 atoms, 75 k-points): 15 s on 16 vCPUs (AMD EPYC).", "HSE06 single point with band energies, 2 runs (8 atoms, 75 k-points, bands at 3 k-points): 26 to 45 s each on 16 vCPUs.", "HSE06+SOC single point (8 atoms, 75 k-points): 2.5 min on 16 vCPUs (AMD EPYC).", "HSE06+SOC single point with band energies, 2 runs (8 atoms, 75 k-points, bands at 3 k-points): 3.0 to 3.3 min each on 32 vCPUs (AMD EPYC).", "Together these used 4.4 vCPU-hours."]}}